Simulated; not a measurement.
{"formula": "Sr3(BO3)2", "space_group": "R-3c", "property": "spin–orbit splittings at the band edges", "method": {"name": "r²SCAN with spin–orbit coupling", "program": "dft", "known_error": "In our tests on 11 semiconductors with no atom heavier than tellurium, r²SCAN's split-off energies were typically 5% under the measured ones (in Carrier and Wei, arXiv:cond-mat/0403409), while its gaps are usually too narrow, and its spin splittings have had only one test against measurement (Sakano et al., arXiv:1205.3005)."}, "notes": ["The bands, and so the gap, were made self-consistent with spin–orbit coupling, with no atom moved.", "The crystal has an inversion, which with time reversal keeps every level twofold, so no band's spins are split.", "Coordinates of k are in the reciprocal axes of the conventional cell.", "The remaining notes are on the crystal's structure and ground state.", "The gap in r²SCAN is typically 20 to 30% too narrow, by our tests."], "values": {"r²SCAN_gap_without_the_coupling_eV": 5.19, "r²SCAN_gap_with_the_coupling_eV": 5.19, "valence_top_at": "near k = (0, 0, 0.94)", "conduction_bottom_at": "Γ", "valence_spin_splitting_meV": 0, "valence_spin_splitting_coefficient_α_eV_Å": 0, "conduction_spin_splitting_meV": 0, "conduction_spin_splitting_coefficient_α_eV_Å": 0}, "structure": {"cell": {"a": 9.055, "c": 12.534}, "sites": [["Sr", "18e", 0.3547, 0, 0.25], ["B", "12c", 0, 0, 0.1156], ["O", "36f", 0.01, 0.1581, 0.3857]], "relaxed_in": "r²SCAN", "starting_structure": "a measured one from the Crystallography Open Database"}, "ground_state": {"method": "r²SCAN", "program": "dft", "energy_above_hull_meV_per_atom": 0, "magnetic_order": "none"}, "notes_on_the_results": {"notes": ["Without the coupling, neither edge is a threefold level that lies clear of the other bands, so no split-off energy is given."]}, "run_times": {"this_property": ["r²SCAN+SOC single point with band energies (22 atoms, 32 k-points, with a search for the band edges): 1.8 min on 16 vCPUs (AMD EPYC)."]}}